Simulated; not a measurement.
{"reaction": "Mg(OEt)2 → Mg(OH)(OEt) + C2H4", "what": "Loss of an alkene from OEt in diethoxomagnesium, in the gas", "ligands": {"OEt": "ethoxo", "OH": "hydroxo"}, "about": "Each species is calculated as one uncharged molecule in vacuum, in its lowest form found, whatever its form in a real solid, liquid or vapour. Molecules are chosen to fill series, and some have never been made.", "series": ["Loss of an alkene from OEt in M(OEt)2, in the gas", "Loss of an alkene from X in MgX2, in the gas"], "method": {"program": "The DFT code, in Gaussian basis sets, with all electrons and scalar relativity (X2C).", "structures": "Shapes, conformers and spins were searched with the learned potential OrbMol-v2. The lowest few of each spin were then relaxed in PBE0-D3(BJ), which also gave the harmonic vibrations. That used x2c-TZVPPall on C and H, and the energies' basis on other atoms.", "energies": "Single points on those structures, each with a search for lower electronic states, in x2c-TZVPPall (quadruple zeta from K on) with added diffuse functions, and with no counterpoise correction. Open shells are unrestricted, and so is a singlet where that lowers it. Each species has the spin that is lowest in ωB97M-V, which is the main method. ωB97M(2) is a double hybrid.", "CCSD(T)": "On restricted Hartree–Fock orbitals, in x2c-TZVPPall, plus MP2's change on going to x2c-QZVPPall with added diffuse functions. Hf to Hg instead have cc-pwCVTZ-PP and cc-pwCVQZ-PP, with core potentials. The valence is correlated, with any shells just under it, and the rest is frozen. It isn't extrapolated to a complete basis.", "thermal_terms": "An ideal gas at 1 bar, of rigid rotors with PBE0-D3(BJ)'s unscaled harmonic vibrations. The entropy of modes under about 100 cm⁻¹ is damped by Grimme's formula. Only one conformer counts, so entropies and free energies of floppy molecules are rough. All the methods share these terms, and the spin–orbit shift.", "charges_and_bond_orders": "Intrinsic charges and spin populations come from the DFT code's own form of intrinsic atomic orbitals, and bond orders are Wiberg–Mayer indices in similar orbitals.", "spin_orbit_coupling": "Only degenerate radicals' first-order lowering is counted, from their PBE0 orbitals, or for a free atom from the DFT code's built-in PBE atom."}, "check_against_measurements": "This kind of step is unchecked, as the check had no such case. On 16 measured enthalpies of reductive elimination (of H2, CH4, SiH4 or a halogen, mostly from groups 13 and 14), ωB97M-V is off by a mean of 11 kJ/mol (3.7%), and passes the marks that were set beforehand.", "check_of_the_search": "Of 139 random reactions that were searched again, with 2.5 times the effort and other random starts, 0 of 263 species and 2 of 32 saddles came out over 4 kJ/mol lower. The largest fall in a barrier was 41 kJ/mol (13%). The reaction enthalpies moved by a mean of 0.1 kJ/mol (0.04%). That leaves out 1 whose repeat hadn't ended.", "products_less_reactants": {"enthalpy_at_298_K_kJ_per_mol": {"ωB97M-V": 51.6, "PBE0-D3(BJ)": 66.3, "r²SCAN-D4": 59.6, "ωB97M(2)": 52.8, "CCSD(T)": 48.2}, "agreement": "The 5 values agree on its sign. They span 18 kJ/mol, or 35% of ωB97M-V's.", "its_parts_kJ_per_mol": {"ωB97M-V electronic energy": 64.7, "spin–orbit shift": 0.0, "PBE0-D3(BJ) zero-point energy": -17.7, "heating to 298 K": 4.6}, "PBE0-D3(BJ)_entropy_at_298_K_J_per_mol_K": 164, "ωB97M-V_Gibbs_energy_at_1_bar_kJ_per_mol": {"298 K": 3, "500 K": -33, "700 K": -69}, "D3(BJ)_dispersion's_part_of_PBE0's_value_kJ_per_mol": 5.4}, "barrier": {"path": "One step, in the reactant's spin, in which a hydrogen moves from the alkyl group's second carbon to the ligand's donor atom, whose bond to that group breaks. No other mechanism was searched, and one may be faster.", "search": "It's the lowest found in 40 tries with the learned potential OrbMol-v2, refined in PBE0-D3(BJ). It was followed downhill to both sides in PBE0-D3(BJ) too.", "check_against_measurements": "This kind of step is unchecked, as the check had no such case. A check on 9 measured activation energies (of β-hydride elimination from alkyls of B, Al and Ga, and of the decay of SiH4, Si2H6 and GeH4) missed its marks, as only 5 gave a saddle in PBE0. With ωB97M-V added for such saddles, 9 of the same cases give one, and ωB97M-V is off by a mean of 10 kJ/mol (6.3%), and most on Si2H6, whose saddle lies under its products. Its changes between like molecules are 83% off, and too few are clear for a verdict.", "from_the_separate_reactants_to_the_saddle_without_tunnelling": {"enthalpy_at_298_K_kJ_per_mol": {"ωB97M-V": 257.5, "PBE0-D3(BJ)": 251.1, "r²SCAN-D4": 245.9, "ωB97M(2)": 259.0, "CCSD(T)": 261.4}, "agreement": "The 5 values agree on its sign. They span 15 kJ/mol, or 6% of ωB97M-V's.", "its_parts_kJ_per_mol": {"ωB97M-V electronic energy": 277.4, "spin–orbit shift": 0.0, "PBE0-D3(BJ) zero-point energy": -20.0, "heating to 298 K": 0.2}, "PBE0-D3(BJ)_entropy_at_298_K_J_per_mol_K": 3, "ωB97M-V_Gibbs_energy_at_1_bar_kJ_per_mol": {"298 K": 257, "500 K": 256, "700 K": 254}, "D3(BJ)_dispersion's_part_of_PBE0's_value_kJ_per_mol": -0.7}, "saddle_in_PBE0-D3(BJ)": {"imaginary_wavenumber_cm⁻¹": 1295, "breaking": [{"bond": "C–H", "length_Å": 1.627, "order": 0.32}, {"bond": "O–C", "length_Å": 1.599, "order": 0.69}], "forming": [{"bond": "O–H", "length_Å": 1.103, "order": 0.5}], "moving_hydrogen's_intrinsic_charge_e": 0.33, "centre's_intrinsic_charge_e": 1.65, "atoms_Å": "Mg 0.000 0.000 0.000; C 3.722 -1.074 -0.530; C 2.449 -1.895 -0.470; O 1.332 -1.110 -0.266; H 3.672 -0.350 -1.348; H 3.869 -0.525 0.403; H 4.593 -1.713 -0.692; H 2.541 -2.639 0.335; H 2.345 -2.465 -1.405; C -3.172 2.624 0.649; C -1.775 2.700 0.286; O -1.442 1.136 0.289; H -3.448 2.948 1.647; H -3.902 2.849 -0.120; H -2.511 1.140 0.563; H -1.084 3.119 1.016; H -1.532 3.019 -0.727"}}, "rates": {"method": "Transition-state theory for this one path, with no tunnelling or recrossing. It's capped where the step or its reverse would outrun the collisions of hard spheres 5 Å across. It's the forward rate alone, in the high-pressure limit, so a small molecule at a reactor's pressure can be far slower, and a surface far faster. The rates aren't checked against measurements, and an error of 10 kJ/mol changes one 8-fold at 300 °C. The methods share their entropies, whose error can be tenfold too, and isn't in the spread.", "200 °C": {"log10_of_the_rate_per_s": {"ωB97M-V": -15.3, "PBE0-D3(BJ)": -14.5, "r²SCAN-D4": -14.0, "ωB97M(2)": -15.4, "CCSD(T)": -15.7}, "spread_across_methods_in_powers_of_ten": 1.7, "in_ωB97M-V": {"set_by": "the saddle", "ΔH_kJ_per_mol": 258, "log10_of_the_prefactor_of_exp(−ΔH/RT)_per_s": 13.3}}, "300 °C": {"log10_of_the_rate_per_s": {"ωB97M-V": -10.2, "PBE0-D3(BJ)": -9.6, "r²SCAN-D4": -9.1, "ωB97M(2)": -10.3, "CCSD(T)": -10.5}, "spread_across_methods_in_powers_of_ten": 1.4, "in_ωB97M-V": {"set_by": "the saddle", "ΔH_kJ_per_mol": 259, "log10_of_the_prefactor_of_exp(−ΔH/RT)_per_s": 13.4}}, "400 °C": {"log10_of_the_rate_per_s": {"ωB97M-V": -6.6, "PBE0-D3(BJ)": -6.1, "r²SCAN-D4": -5.7, "ωB97M(2)": -6.7, "CCSD(T)": -6.9}, "spread_across_methods_in_powers_of_ten": 1.2, "in_ωB97M-V": {"set_by": "the saddle", "ΔH_kJ_per_mol": 259, "log10_of_the_prefactor_of_exp(−ΔH/RT)_per_s": 13.5}}}, "species": [{"species": "Mg(OEt)2", "name": "diethoxomagnesium", "formula": "C4H10MgO2", "spin": "singlet", "starts_relaxed": {"by the learned potential": 32, "by DFT, until clearly higher": 2}, "in_PBE0-D3(BJ)": {"bonds_to_the_centre": [{"ligand": "OEt", "count": 2, "distances_Å": {"Mg–O": 1.758}, "bond_order": 0.31, "relaxed_force_constant_N_per_m": 351, "ligand's_intrinsic_charge_e": -0.88}], "angles_degrees": {"O–Mg–O": [179]}, "centre's_charge_e": {"intrinsic": 1.75, "Bader": 1.77}, "dipole_moment_D": 0.02, "highest_filled_level_eV": -7.03, "orbital_gap_eV": 5.98, "zero_point_energy_kJ_per_mol": 366.2, "entropy_at_298_K_J_per_mol_K": 426, "strongest_harmonic_infrared_bands_[cm⁻¹,km/mol]": [[155, 87], [1283, 877], [2964, 230], [2984, 101], [3114, 166]], "atoms_Å": "Mg 0.000 0.000 0.000; C 3.511 -1.673 -0.051; C 2.131 -2.285 -0.201; O 1.129 -1.343 -0.119; H 3.688 -0.933 -0.834; H 3.605 -1.175 0.917; H 4.289 -2.437 -0.119; H 1.996 -3.054 0.575; H 2.079 -2.813 -1.166; C -3.287 1.802 1.065; C -2.107 2.303 0.256; O -1.131 1.342 0.102; H -2.965 1.495 2.063; H -4.048 2.579 1.174; H -3.748 0.940 0.576; H -1.689 3.193 0.750; H -2.467 2.641 -0.728"}}, {"species": "Mg(OH)(OEt)", "name": "ethoxo(hydroxo)magnesium", "formula": "C2H6MgO2", "spin": "singlet", "starts_relaxed": {"by the learned potential": 32, "by DFT, until clearly higher": 1}, "in_PBE0-D3(BJ)": {"bonds_to_the_centre": [{"ligand": "OH", "count": 1, "distances_Å": {"Mg–O": 1.774}, "bond_order": 0.33, "relaxed_force_constant_N_per_m": 203, "ligand's_intrinsic_charge_e": -0.87}, {"ligand": "OEt", "count": 1, "distances_Å": {"Mg–O": 1.759}, "bond_order": 0.31, "relaxed_force_constant_N_per_m": 352, "ligand's_intrinsic_charge_e": -0.88}], "angles_degrees": {"O–Mg–O": [178]}, "centre's_charge_e": {"intrinsic": 1.75, "Bader": 1.77}, "dipole_moment_D": 0.74, "highest_filled_level_eV": -7.08, "orbital_gap_eV": 5.95, "zero_point_energy_kJ_per_mol": 214.3, "entropy_at_298_K_J_per_mol_K": 372, "strongest_harmonic_infrared_bands_[cm⁻¹,km/mol]": [[207, 131], [831, 86], [1279, 400], [2965, 111], [3114, 82]], "atoms_Å": "Mg 0.000 0.000 0.000; O -0.931 1.077 -1.059; H -0.951 1.643 -1.819; C 0.398 -2.641 2.836; C 1.444 -1.939 1.992; O 0.885 -1.066 1.084; H 0.864 -3.329 3.547; H -0.191 -1.913 3.399; H -0.283 -3.214 2.202; H 2.047 -2.697 1.469; H 2.138 -1.403 2.657"}}, {"species": "C2H4", "name": "ethylene", "formula": "C2H4", "smiles": "C=C", "spin": "singlet"}], "run_times": ["search over shapes, conformers and spins, with the learned potential OrbMol-v2, 3 runs (6 to 17 atoms): 14 to 81 s each on 4 vCPUs (AMD EPYC).", "PBE0-D3(BJ) relaxations and vibrations, in the DFT code (17 atoms): 130 s on 8 vCPUs (AMD EPYC).", "single points in four functionals, with PBE0's charges and bond orders, in the DFT code, 2 runs (17 atoms): 72 to 76 s each on 8 vCPUs (AMD EPYC).", "PBE0-D3(BJ) relaxations and vibrations, in the DFT code, 2 runs (6 to 11 atoms): 10 to 91 s each on 4 vCPUs (AMD EPYC).", "single points in four functionals, with PBE0's charges and bond orders, in the DFT code, 2 runs (6 to 11 atoms): 17 to 106 s each on 4 vCPUs (AMD EPYC, Intel Xeon).", "CCSD(T) in a triple-zeta basis, and MP2 in a quadruple-zeta one, in the DFT code, 2 runs (17 atoms): 184 to 198 s each on 16 vCPUs (AMD EPYC).", "CCSD(T) in a triple-zeta basis, and MP2 in a quadruple-zeta one, in the DFT code (11 atoms): 50 s on 8 vCPUs (AMD EPYC).", "CCSD(T) in a triple-zeta basis, and MP2 in a quadruple-zeta one, in the DFT code (6 atoms): 5 s on 4 vCPUs (AMD EPYC).", "search for the saddle point, with the learned potential OrbMol-v2 (17 atoms): 243 s on 4 vCPUs (AMD EPYC).", "PBE0-D3(BJ) saddle search and vibrations, in the DFT code (17 atoms): 196 s on 8 vCPUs (AMD EPYC)."]}